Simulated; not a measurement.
{"formula": "CdMn2Br6", "space_group": "C2/m", "property": "orbital make-up of the electronic states", "method": {"name": "r²SCAN+U+rVV10 (U = 1.7 eV on Mn), with Löwdin's projections of the states", "program": "our DFT code", "known_error": "In our tests on eleven compounds of Cr to Ni, VASP's U, which acts on other orbitals than our DFT code's, gave the d states 1 to 9 points more of the valence edge, in one made the lowest empty state another band's, and moved the d states' centre up by up to 0.4 eV and the anion's p down by up to 0.6 in the five where those were compared, while another choice of orbitals often changes a share by 10 to 60% of itself."}, "notes": ["Our DFT code projects the states on free atoms' orbitals, made orthogonal by Löwdin's method, and our own script averages over energy, so counts and shares are approximate.", "A shell's centre is the mean energy of the middle 80% of its filled states, over all its element's atoms, and its marks are the means around their 10% and 90% points. Its count includes its share of the bonds, so a formally empty shell has one too.", "In our tests against measurement (in arXiv:1505.05245 and arXiv:2007.11150), r²SCAN put the d states of Zn and Cd 1.6 to 3.2 eV too high.", "Energies are from the valence-band top, and states are counted down to −12 eV, or −17 for Cd 4d and Br 4p. A shell may have gaps between its marks, so its centre is a mean and needn't be a level. Weight in a distant band can pull a mark far out, and the centre too.", "The U lowers the filled states of the shell that it acts on and raises the empty ones, so these figures depend on its size.", "The shares of the highest filled and the lowest empty state are means over any states that are degenerate with them. Those within 0.3 eV can differ, since a flatter band nearby can outweigh that state.", "These states are calculated without spin–orbit coupling, which would split Br 4p.", "The remaining notes are on the crystal's structure and ground state.", "In our tests on five chlorides and bromides, the gap in r²SCAN with a U was up to 1.5 eV too narrow.", "r²SCAN+U+rVV10 can choose the wrong magnetic order, or give one to a crystal that really has none."], "caution": "Some of these results are doubtful; see the notes after them.", "values": {"filled_shells": {"Cd 4d": {"electrons_per_atom": 10.0, "centre_eV": -7.53, "lower_mark_eV": -7.7, "upper_mark_eV": -7.4}, "Mn 3d": {"electrons_per_atom": 5.2, "centre_eV": -3.21, "lower_mark_eV": -4.1, "upper_mark_eV": -1.1}, "Br 4p": {"electrons_per_atom": 5.6, "centre_eV": -2.09, "lower_mark_eV": -3.9, "upper_mark_eV": -0.6}}, "shares_within_0.3_eV_of_the_valence_band_top_percent": {"Br 4p": 77, "Mn 3d": 22, "the rest": 1}, "shares_within_0.3_eV_of_the_conduction_band_bottom_percent": {"Mn 3d": 29, "Br 4p": 16, "the rest": 55}, "shares_of_the_highest_filled_state_percent": {"Br 4p": 78, "Mn 3d": 21}, "shares_of_the_lowest_empty_state_percent": {"Br 4p": 19, "Mn 3d": 4, "the rest": 77}}, "structure": {"cell": {"a": 16.861, "b": 3.9, "c": 7.738, "beta": 102.36}, "sites": [["Cd", "2a", 0, 0, 0], ["Mn", "4i", 0.3324, 0, 0.6653], ["Br", "4i", 0.1686, 0, 0.093], ["Br", "4i", 0.1687, 0, 0.5777], ["Br", "4i", 0.4966, 0, 0.745]], "relaxed_in": "r²SCAN+U+rVV10 (U = 1.7 eV on Mn)", "starting_structure": "a calculated one from the Alexandria database"}, "ground_state": {"method": "r²SCAN+U+rVV10", "program": "our DFT code", "energy_above_hull_meV_per_atom": 2, "magnetic_order": "antiferromagnetic"}, "notes_on_the_results": {"notes": ["The rest of the states lies in shells that aren't named, such as most elements' outer s, or in no orbital, as between the atoms. At the conduction-band bottom it is so large that the named shells are a poor description. Most metals' empty p shells aren't projected on, so their neighbours' counts and shares take in part of that weight."]}, "run_times": {"this_property": ["Our DFT code, r²SCAN+U+rVV10 single point with density of states (18 atoms, 147 k-points, 900-point k-mesh for the density of states, spin-polarised): 2.5 min on 16 vCPUs (Intel Xeon)."]}}